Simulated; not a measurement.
{"formula": "Ti2NbRu3", "space_group": "P4/mmm", "property": "Mössbauer parameters", "of": {"nucleus": "99Ru"}, "method": {"name": "r²SCAN", "program": "dft", "known_error": "In our tests its isomer shifts missed 11 measured ones by 0.06 mm/s on average, of a range of 1.9."}, "notes": ["The parameters are for atoms at rest. Velocities are for the γ ray of 89.4 keV. The coupling is eQVzz, for the excited level's tabulated quadrupole moment Q of +231 mb (Stone, IAEA, INDC(NDS)-0833, 2021). A site's number counts its element's sites in the structure's order.", "The isomer shift is against Ru metal, from the density at the nucleus by a straight line that is fitted to the measured shifts of 11 sites. Four of those are complex ions, which we calculated in salts of our own choice. We haven't compared this nucleus's calculated couplings with measured ones."], "values": {"sites": {"Ru1": {"isomer_shift_mm_per_s": 0.01, "quadrupole_coupling_mm_per_s": 0.06, "Vzz_1e21_V_per_m2": 0.82, "asymmetry": 0, "Vzz_axis": "along c"}, "Ru2": {"isomer_shift_mm_per_s": 0.04, "quadrupole_coupling_mm_per_s": 0.13, "Vzz_1e21_V_per_m2": 1.73, "asymmetry": 0, "Vzz_axis": "along c"}}, "mean_isomer_shift_mm_per_s": 0.03}, "structure": {"cell": {"a": 3.083, "c": 9.369}, "sites": [["Ti", "2g", 0, 0, 0.3371], ["Nb", "1a", 0, 0, 0], ["Ru", "1d", 0.5, 0.5, 0.5], ["Ru", "2h", 0.5, 0.5, 0.1766]], "relaxed_in": "r²SCAN", "starting_structure": "a calculated one from the Alexandria database"}, "ground_state": {"method": "r²SCAN", "program": "dft", "energy_above_hull_meV_per_atom": 16, "magnetic_order": "none"}, "notes_on_the_results": {"notes": ["By Löwdin's projections, Ru1's d orbitals hold 7.42 electrons, and dxy + dx²−y² − (dxz + dyz)/2 − dz² is 0.00, with z along the axis of Vzz; Ru2's d orbitals hold 7.37 electrons, and dxy + dx²−y² − (dxz + dyz)/2 − dz² is +0.01, with z along the axis of Vzz. These counts move charge from anions to cations, so they compare only between sites with like neighbours, and to about 0.03 electron. A positive imbalance makes Vzz more positive, but uneven p orbitals, which aren't counted, often outweigh it."]}, "run_times": {"this_property": ["r²SCAN single point with electric field gradients (6 atoms, 4,332 k-points): 10 s on 16 vCPUs (AMD EPYC).", "r²SCAN single point with electric field gradients (6 atoms, 2,250 k-points): 22 s on 4 vCPUs (AMD EPYC).", "r²SCAN single point (6 atoms, 972 k-points): 13 s on 4 vCPUs (AMD EPYC).", "Together these used 5.0 vCPU-minutes."]}}